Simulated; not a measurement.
{"formula": "MgNb3Fe8", "space_group": "R3m", "property": "orbital make-up of the electronic states", "method": {"name": "r²SCAN, with Löwdin's projections of the states", "program": "our DFT code", "known_error": "In our tests on 61 crystals, our DFT code and VASP agreed within 0.05 eV on a centre and 1 point on a share nine times in ten, but another choice of orbitals often changes a share by 10 to 60% of itself, and typically moves a centre by 0.1 eV, or by 0.3 for an early metal's d and 0.7 for a metal's p."}, "notes": ["Our DFT code projects the states on free atoms' orbitals, made orthogonal by Löwdin's method, and our own script averages over energy, so counts and shares are approximate.", "A shell's centre is the mean energy of the middle 80% of its filled states, over all its element's atoms, and its marks are the means around their 10% and 90% points. Its count includes its share of the bonds, so a formally empty shell has one too.", "Energies are from the Fermi level, and states are counted down to −12 eV, or −17 for Nb 4d. A shell may have gaps between its marks, so its centre is a mean and needn't be a level. Weight in a distant band can pull a mark far out, and the centre too.", "Densities of states are of both spins, and are converged to about 5%, except beside narrow peaks and in dips. Those at the Fermi level are averaged over about 0.1 eV, so beside a steep edge they take in its tail.", "The rest of the states lies in shells that aren't named, such as most elements' outer s, or in no orbital, as between the atoms. Most metals' empty p shells aren't projected on, so their neighbours' counts and shares take in part of that weight.", "The remaining notes are on the crystal's structure and ground state.", "r²SCAN puts the magnetic metals Cr, Fe and Co too low in energy beside many of their compounds, so one that has been made can seem unstable, most of all where that element is among its competing phases.", "r²SCAN can give a metal moments that are too large, or that the real one lacks, and can choose the wrong order."], "values": {"filled_shells": {"Nb 4d": {"electrons_per_atom": 4.4, "centre_eV": -2.43, "lower_mark_eV": -4.6, "upper_mark_eV": -0.5}, "Fe 3d": {"electrons_per_atom": 6.8, "centre_eV": -2.56, "lower_mark_eV": -4.4, "upper_mark_eV": -0.9}}, "states_at_the_fermi_level_per_eV_per_atom": 0.82, "mean_states_per_eV_per_atom_in_ranges_from_the_fermi_level": {"−1.5 to 0 eV": 1.07, "−0.3 to 0 eV": 0.65, "0 to 0.3 eV": 0.77, "0 to 1.5 eV": 0.87}, "shares_at_the_fermi_level_percent": {"Fe 3d": 49, "Nb 4d": 40, "the rest": 11}, "states_at_the_fermi_level_per_eV_per_atom_of_its_element": {"Nb 4d": 1.29, "Fe 3d": 0.6}}, "structure": {"cell": {"a": 4.865, "c": 23.888}, "sites": [["Mg", "3a", 0, 0, 0], ["Nb", "3a", 0, 0, 0.1243], ["Nb", "3a", 0, 0, 0.5], ["Nb", "3a", 0, 0, 0.626], ["Fe", "3a", 0, 0, 0.313], ["Fe", "3a", 0, 0, 0.8129], ["Fe", "9b", 0.1658, 0.8342, 0.3962], ["Fe", "9b", 0.1668, 0.8332, 0.896]], "relaxed_in": "r²SCAN", "starting_structure": "a calculated one from the Alexandria database"}, "ground_state": {"method": "r²SCAN", "program": "our DFT code", "energy_above_hull_meV_per_atom": 23, "magnetic_order": "ferrimagnetic"}, "notes_on_the_results": {"notes": ["Within 1.5 eV of the Fermi level the density of states, per eV and atom and averaged over about 0.1 eV, is highest (1.69) at −1.35 eV. Within 1.5 eV of the Fermi level it is lowest (0.46) at −0.25 eV."]}, "run_times": {"this_property": ["Our DFT code, r²SCAN single point with density of states (12 atoms, 9×9×9 k-mesh, 16×16×16 k-mesh for the density of states, spin-polarised): 3.0 min on 16 vCPUs (AMD EPYC)."]}}